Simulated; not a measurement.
{"formula": "TiP3TeO12", "space_group": "R3c", "property": "orbital make-up of the electronic states", "method": {"name": "r²SCAN, with Löwdin's projections of the states", "program": "our DFT code", "known_error": "In our tests on 61 crystals, our DFT code and VASP agreed within 0.05 eV on a centre and 1 point on a share nine times in ten, but another choice of orbitals often changes a share by 10 to 60% of itself, and typically moves a centre by 0.1 eV, or by 0.3 for an early metal's d and 0.7 for a metal's p."}, "notes": ["Our DFT code projects the states on free atoms' orbitals, made orthogonal by Löwdin's method, and our own script averages over energy, so counts and shares are approximate.", "A shell's centre is the mean energy of the middle 80% of its filled states, over all its element's atoms, and its marks are the means around their 10% and 90% points. Its count includes its share of the bonds, so a formally empty shell has one too.", "Energies are from the Fermi level, and states are counted down to −12 eV, or −17 for Te 5s. A shell may have gaps between its marks, so its centre is a mean and needn't be a level. Weight in a distant band can pull a mark far out, and the centre too.", "Densities of states are of both spins, and are converged to about 5%, except beside narrow peaks and in dips. Those at the Fermi level are averaged over about 0.1 eV, so beside a steep edge they take in its tail.", "The rest of the states lies in shells that aren't named, such as most elements' outer s, or in no orbital, as between the atoms. Most metals' empty p shells aren't projected on, so their neighbours' counts and shares take in part of that weight.", "These states are calculated without spin–orbit coupling, which would split Te 5p."], "caution": "Some of these results are doubtful; see the notes after them.", "structure": {"cell": {"a": 8.622, "c": 22.158}, "sites": [["Ti", "6a", 0, 0, 0.0019], ["P", "18b", 0.0025, 0.2899, 0.1091], ["Te", "6a", 0, 0, 0.2151], ["O", "18b", 0.0234, 0.1954, 0.0549], ["O", "18b", 0.0167, 0.188, 0.7712], ["O", "18b", 0.1581, 0.4458, 0.8341], ["O", "18b", 0.1707, 0.4699, 0.1193]], "relaxed_in": "r²SCAN", "starting_structure": "a calculated one from the Materials Project"}, "values": {"filled_shells": {"Ti 3d": {"electrons_per_atom": 1.9, "centre_eV": -5.72, "lower_mark_eV": -8.9, "upper_mark_eV": -3.1}, "P 3p": {"electrons_per_atom": 1.0, "centre_eV": -6.95, "lower_mark_eV": -8.9, "upper_mark_eV": -4.1}, "Te 5s": {"electrons_per_atom": 1.3, "centre_eV": -9.89, "lower_mark_eV": -14.3, "upper_mark_eV": -0.3}, "Te 5p": {"electrons_per_atom": 1.5, "centre_eV": -8.99, "lower_mark_eV": -11.0, "upper_mark_eV": -4.8}, "O 2p": {"electrons_per_atom": 4.9, "centre_eV": -4.73, "lower_mark_eV": -8.6, "upper_mark_eV": -2.4}}, "states_at_the_fermi_level_per_eV_per_atom": 0.086, "mean_states_per_eV_per_atom_in_ranges_from_the_fermi_level": {"−1.5 to 0 eV": 0.039, "−0.3 to 0 eV": 0.097, "0 to 0.3 eV": 0.095, "0 to 1.5 eV": 0.04}, "shares_at_the_fermi_level_percent": {"O 2p": 51, "Te 5s": 32, "P 3p": 3, "Ti 3d": 1, "Te 5p": 1, "the rest": 12}, "states_at_the_fermi_level_per_eV_per_atom_of_its_element": {"Ti 3d": 0.019, "P 3p": 0.014, "Te 5s": 0.47, "Te 5p": 0.018, "O 2p": 0.061}}, "ground_state": {"method": "r²SCAN", "program": "our DFT code", "energy_above_hull_meV_per_atom": 53, "magnetic_order": "none"}, "notes_on_the_results": {"notes": ["What a shell has below the lowest energy that is counted, as in the 2s bands of N, O and F, is left out, so its count can be short. That limit may run through a band here, so the marks and centres of Te 5p may depend on it.", "Within 1.5 eV of the Fermi level the density of states, per eV and atom and averaged over about 0.1 eV, is highest (0.36) at the upper end of that range. Unaveraged, it is under 0.002, as in a gap or a very light band, from about −1.88 to −1.13 eV.", "The remaining notes are on the crystal's structure and ground state.", "The ground state's Fermi level lies about 1.1 eV above a gap of about 0.7 eV, with 2 electrons between them for every 34 atoms, and about 1.1 eV below a gap of about 0.4 eV, with 2 holes between them for every 34 atoms."]}, "run_times": {"this_property": ["Our DFT code, r²SCAN single point with density of states (34 atoms, 5×5×5 k-mesh, 10×10×10 k-mesh for the density of states): 3.6 min on 16 vCPUs (AMD EPYC)."]}}